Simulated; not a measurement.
{"formula": "Hf6In2N", "space_group": "P-3m1", "property": "Bader charges", "method": {"name": "r²SCAN, with Bader's analysis of the density", "program": "our DFT code", "known_error": "In our tests on over 100 crystals, our DFT code's and VASP's mean charges of an element differed by 0.01 e in the median, and by about 0.3 e at most, in perchlorates, where our DFT code's match a calculation with all the electrons."}, "notes": ["A Bader charge is not an oxidation state: in a salt it's usually smaller, and in an alloy it also counts how the atoms share the space.", "Our own script averages the atoms' charges, and gives any maximum of the density on a bond between two like atoms of a non-metal or metalloid to those atoms.", "Electrons between the atoms, as in an electride, count as an atom's unless the density has a maximum there.", "The values leave out spin–orbit coupling."], "caution": "The crystal's structure or ground state is in some doubt; see the notes after the results.", "values": {"mean_charges_e": {"Hf": 0.75, "In": -1.25, "N": -2.01}, "mean_basin_volumes_Å3": {"Hf": 18.5, "In": 26.5, "N": 11.7}}, "structure": {"cell": {"a": 6.286, "c": 5.132}, "sites": [["Hf", "6i", 0.1663, 0.8337, 0.2559], ["In", "2d", "1/3", "2/3", 0.7551], ["N", "1a", 0, 0, 0]], "relaxed_in": "r²SCAN", "starting_structure": "a calculated one from the Alexandria database"}, "ground_state": {"method": "r²SCAN", "program": "our DFT code", "energy_above_hull_meV_per_atom": 37, "magnetic_order": "ferromagnetic", "kind_of_order_is_decided_in_this_method": false}, "notes_on_the_results": {"notes": ["The remaining notes are on the crystal's structure and ground state.", "The magnetic order is undecided, since the lowest states are too close to rank with confidence. DFT often gives a metal weak moments that the real one lacks, so this one's may not be real."]}, "run_times": {"this_property": ["Our DFT code, r²SCAN single point with Bader charges (9 atoms, 576 k-points, spin-polarised): 44 s on 16 vCPUs (AMD EPYC)."]}}